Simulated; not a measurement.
{"material": "amorphous Ge₃₃In₁₁Te₅₆", "nominal_atomic_percent": {"Ge": 33.0, "In": 11.0, "Te": 56.0}, "how_its_cells_were_made": "A learned potential (a NEP) cooled 6 melts of about 100 atoms (starting temperature 1200 K) at 0.7 to 6.3 K/ps, under 0.3 GPa, and another, PET-MAD, annealed them. VASP, in r²SCAN+rVV10 without spin, then relaxed each glass's atoms and volume at 0 K. The melts were cooled under a load, which was chosen to bring six trial glasses near their measured densities. So fast a quench leaves more disorder than a real glass has, and the composition may really crystallise or unmix.", "cell": "Number 3 of 6. One cell's values scatter about the glass's.", "atoms_in_the_cell": {"Ge": 32, "In": 10, "Te": 55}, "structure": {"method": "A learned potential's quench, last relaxed in r²SCAN+rVV10 by our DFT code.", "cubic_cell_side_angstrom": 14.472, "positions_angstrom": {"Ge": [[13.76, 9.4, 1.19], [9.82, 3.11, 11.61], [8.95, 6.43, 6.46], [1.36, 6.73, 2.94], [9.67, 13.23, 10.6], [6.15, 11.41, 1.76], [12.04, 8.76, 2.91], [8.47, 1.93, 13.6], [11.23, 13.46, 1.92], [12.84, 11.72, 4.72], [6.67, 6.33, 9.36], [1.27, 0.19, 13.39], [14.29, 4.01, 5.34], [3.31, 3.68, 4.83], [7.58, 3.1, 2.68], [5.43, 11.11, 4.13], [2.6, 8.8, 0.0], [12.01, 12.68, 8.12], [4.99, 14.29, 13.9], [9.78, 10.29, 0.06], [4.22, 8.63, 11.41], [6.65, 2.81, 6.22], [5.08, 6.18, 1.12], [11.82, 8.68, 8.57], [5.46, 5.02, 12.61], [0.03, 7.31, 10.86], [8.26, 12.72, 13.77], [10.89, 0.97, 10.75], [0.19, 12.49, 14.44], [14.09, 3.48, 11.41], [11.77, 4.91, 9.06], [6.43, 9.14, 12.9]], "In": [[0.72, 11.21, 9.56], [1.1, 2.48, 1.55], [3.3, 1.89, 10.75], [11.68, 2.75, 2.47], [14.45, 1.21, 8.02], [2.31, 10.71, 5.97], [5.0, 13.88, 6.4], [6.59, 10.21, 7.57], [3.28, 4.93, 8.53], [9.14, 6.67, 2.44]], "Te": [[7.48, 6.65, 12.27], [12.85, 10.71, 13.57], [4.79, 9.02, 5.68], [13.04, 5.09, 3.32], [7.33, 12.21, 5.61], [12.01, 4.49, 12.75], [14.37, 9.51, 4.81], [5.58, 5.17, 6.72], [3.23, 13.76, 11.69], [1.8, 3.23, 12.83], [10.71, 13.97, 13.84], [9.08, 4.2, 9.32], [7.29, 13.74, 1.8], [13.81, 13.52, 2.32], [6.53, 1.05, 8.15], [7.39, 0.1, 11.83], [5.89, 11.43, 10.0], [3.2, 6.38, 12.55], [6.57, 5.58, 3.22], [4.65, 11.56, 14.15], [7.4, 9.18, 1.09], [2.68, 1.89, 7.96], [0.04, 12.95, 7.06], [13.14, 1.86, 0.23], [1.18, 1.91, 4.45], [10.28, 0.3, 8.16], [11.7, 7.07, 10.97], [3.46, 12.08, 8.3], [8.42, 8.28, 8.53], [12.49, 11.94, 10.57], [3.78, 8.19, 2.46], [9.16, 8.39, 4.63], [5.93, 3.08, 14.32], [5.27, 1.65, 4.3], [3.37, 12.76, 4.23], [0.35, 4.92, 9.35], [2.04, 10.12, 11.92], [0.09, 8.62, 8.4], [8.43, 10.44, 11.62], [11.05, 10.65, 6.74], [0.4, 7.17, 0.29], [4.18, 7.79, 8.88], [8.98, 3.42, 5.19], [13.58, 0.92, 10.8], [9.63, 4.16, 1.15], [1.54, 10.8, 1.54], [1.56, 5.85, 6.09], [10.48, 11.06, 2.84], [10.32, 0.65, 3.72], [11.69, 6.54, 6.88], [5.45, 3.66, 10.36], [10.89, 7.82, 0.43], [12.48, 2.77, 6.8], [2.77, 0.21, 1.15], [2.95, 4.6, 2.16]]}}, "density": {"method": "The volume that VASP's r²SCAN+rVV10 gave after the learned potential's quench.", "known_error": "It was about 4% under the measured density in 32 chalcogenide glasses and films.", "g_per_cm3": 5.75}, "thermal_conductivity": {"method": "Calculated by the harmonic theory of Allen and Feldman, in r²SCAN+rVV10 without spin, by our plane-wave PAW DFT code. That relaxed the cell's atoms again at its volume, to 0.003 eV/Å, and found its force constants by perturbation theory, at 300 eV and Γ. They were interpolated to 4×4×4 wavevectors. The long-ranged forces of the Born charges are left out in this cell, where the filled and empty levels at that k-point, which may be a defect's, lie within 0.5 eV, and the levels there are smeared by 0.05 eV. A mode's diffusivity sums its couplings to the others by the heat flux, and we gave that sum's delta function a Gaussian's standard deviation of 0.31 meV, which is four spacings of the lower half of the modes. The modes have Bose–Einstein statistics, and the structure is frozen at every temperature. Anharmonicity, the long free paths of sound waves, any electrons' heat and a film's interfaces are left out.", "known_error": "It usually reads low, and it failed its check on changes. For about 35 chalcogenide glasses and films at room temperature, it gave a median of about 0.75 of the measured value, and 0.6 to 1.15 for eight in ten. Most bulk selenides read about 0.7, as did Ge₂Sb₂Te₅, the best-measured film, while one laboratory's films and two Te-rich glasses mostly read high. It followed the changes among bulk Ge–Ga–Se glasses, but among like tellurides it did worse than assuming none. Other temperatures are unchecked, and many such glasses soften or crystallise below 600 K.", "at_300_k_w_per_m_k": 0.169, "along_x_y_and_z_at_300_k_w_per_m_k": [0.17, 0.167, 0.171], "by_temperature_w_per_m_k": {"100 K": 0.158, "150 K": 0.165, "200 K": 0.167, "250 K": 0.169, "300 K": 0.169, "400 K": 0.17, "500 K": 0.17, "600 K": 0.171}}, "notes_on_the_results": {"remarks": ["5 of the 6 melts showed Bragg peaks at first, and ended amorphous only when cooled again, faster."]}, "run_times": ["r²SCAN+rVV10 relaxation, perturbation theory and Allen–Feldman sums in our DFT code (97 atoms): 850 s on 16 vCPUs (AMD EPYC)."]}